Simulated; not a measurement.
{"formula": "LiSrN", "space_group": "P4_2/mmc", "property": "spin–orbit splittings at the band edges", "method": {"name": "r²SCAN with spin–orbit coupling", "program": "dft", "known_error": "In our tests on 11 semiconductors with no atom heavier than tellurium, r²SCAN's split-off energies were typically 5% under the measured ones (in Carrier and Wei, arXiv:cond-mat/0403409), while its gaps are usually too narrow, and its spin splittings have had only one test against measurement (Sakano et al., arXiv:1205.3005)."}, "notes": ["The bands, and so the gap, were made self-consistent with spin–orbit coupling, with no atom moved.", "The crystal has an inversion, which with time reversal keeps every level twofold, so no band's spins are split."], "values": {"r²SCAN_gap_without_the_coupling_eV": 0.63, "r²SCAN_gap_with_the_coupling_eV": 0.62, "valence_top_at": "M", "conduction_bottom_at": "Γ", "valence_spin_splitting_meV": 0, "valence_spin_splitting_coefficient_α_eV_Å": 0, "conduction_spin_splitting_meV": 0, "conduction_spin_splitting_coefficient_α_eV_Å": 0}, "structure": {"cell": {"a": 3.911, "c": 7.059}, "sites": [["Li", "2a", 0, 0, 0], ["Sr", "2f", 0.5, 0.5, 0.25], ["N", "2c", 0, 0.5, 0]], "relaxed_in": "r²SCAN", "starting_structure": "a calculated one from the Materials Project"}, "ground_state": {"method": "r²SCAN", "program": "dft", "energy_above_hull_meV_per_atom": 0, "magnetic_order": "none"}, "notes_on_the_results": {"notes": ["Without the coupling, neither edge is a threefold level that lies clear of the other bands, so no split-off energy is given.", "The remaining notes are on the crystal's structure and ground state.", "At its size, the gap in r²SCAN is typically 20 to 40% too narrow, by our tests, and can be under half the real one."]}, "run_times": {"this_property": ["r²SCAN+SOC single point with band energies (6 atoms, 128 k-points, with a search for the band edges over many further k-points): 7 s on 16 vCPUs (AMD EPYC)."]}}